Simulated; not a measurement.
{"formula": "Na4Sn3F10", "space_group": "C2/c", "property": "relaxed structure and formation energy", "method": {"name": "r²SCAN", "program": "dft", "known_error": "On oxides and halides in our tests, it missed measured formation enthalpies by 0.07 eV per atom and volumes by 1% on average. Its competing phases and elements may have used any of our builds. Put on one zero, their energies agreed within 0.13 meV per atom in nine of ten, but about one magnetic run in fifty ended in another state."}, "notes": ["A learned potential took the relaxation's first steps, and DFT finished it. No distortion of lower symmetry was looked for, except any that an order of spins or orbitals brings, so the crystal may be unstable against one.", "The values with spin–orbit coupling rest on a further run, with no atom moved. All the others leave it out.", "The hull is built from a list of measured and predicted phases of these elements, in the same method. Most of those were relaxed by a learned potential and then loosely by DFT, which in a few left the potential's cell as it was.", "A label such as Na1 counts that element's sites, in the structure's order.", "The formation energy is relative to bcc Na, grey Sn and F₂ molecules.", "Our list of phases has no other structure of this formula, so none was compared.", "The gap of a halide in r²SCAN is typically 25 to 35% too narrow, by our tests."], "caution": "Some of these results are doubtful; see the notes after them.", "structure": {"cell": {"a": 12.001, "b": 18.049, "c": 5.403, "beta": 91.77}, "sites": [["Na", "4e", 0, 0.0471, 0.25], ["Na", "4e", 0, 0.8442, 0.25], ["Na", "8f", 0.1713, 0.2291, 0.2498], ["Sn", "4e", 0, 0.657, 0.25], ["Sn", "8f", 0.2488, 0.0809, 0.8347], ["F", "8f", 0.036, 0.2587, 0.515], ["F", "8f", 0.1045, 0.0491, 0.614], ["F", "8f", 0.122, 0.122, 0.0499], ["F", "8f", 0.1693, 0.3195, 0.9349], ["F", "8f", 0.2328, 0.1703, 0.6075]], "relaxed_in": "r²SCAN", "before_relaxation": {"source": "a measured one from the Crystallography Open Database", "space_group": "C2/c", "cell": {"a": 12.18, "b": 18.47, "c": 5.5, "beta": 91}, "sites": [["Na", "4e", 0, 0.046, 0.25], ["Na", "4e", 0, 0.842, 0.25], ["Na", "8f", 0.1714, 0.2288, 0.2497], ["Sn", "4e", 0, 0.6569, 0.25], ["Sn", "8f", 0.2478, 0.0814, 0.831], ["F", "8f", 0.041, 0.262, 0.516], ["F", "8f", 0.107, 0.048, 0.618], ["F", "8f", 0.12, 0.123, 0.041], ["F", "8f", 0.165, 0.32, 0.928], ["F", "8f", 0.232, 0.168, 0.62]]}}, "values": {"formation_energy_eV_per_atom": -2.701, "energy_above_hull_meV_per_atom": 0, "cohesive_energy_eV_per_atom": 4.05, "band_gap_eV": 3.62, "gap_is_direct": false, "least_direct_gap_eV": 3.99, "density_g_per_cm3": 3.62, "volume_Å3_per_atom": 17.2, "magnetic_order": "none", "formation_energy_with_spin_orbit_eV_per_atom": -2.696, "band_gap_with_spin_orbit_eV": 3.61, "least_direct_gap_with_spin_orbit_eV": 3.98, "dimensions_of_bonding": 3, "is_polar": false, "nearest_neighbours_Å": {"Sn–F": 2.03, "Na–F": 2.24}, "neighbours": {"Na1": "6 F (2 at 2.28, 2 at 2.29 and 2 at 2.30 Å) [NaF₆ octahedron, angles 81 to 108°]", "Na2": "8 F (6 at 2.24 to 2.42 and 2 at 2.93 Å)", "Na3": "7 F (6 at 2.26 to 2.36 and 1 at 2.88 Å)", "Sn1 and Sn2": "4 F at 2.03 to 2.38 Å [SnF₄, all to one side, with angles of 75 to 159°]", "F1 and F5": "1 Sn at 2.03 to 2.04 Å and 3 Na (2 at 2.26 to 2.31 and 1 at 2.88 to 2.93 Å)", "F2 and F3": "1 Sn at 2.08 to 2.15 Å and 3 Na at 2.24 to 2.42 Å", "F4": "2 Sn at 2.28 and 2.38 Å and 2 Na at 2.35 and 2.36 Å"}, "shortest_distances_of_other_pairs_Å": {"Na–Na": 3.19, "Na–Sn": 3.3, "Sn–Sn": 3.95}, "lowest_mixture_of_other_formulas": [{"formula": "NaSn2F5", "space_group": "P4_2/nbc", "share_of_atoms": 0.706, "formation_energy_eV_per_atom": -2.584, "structure_is_from": "the Materials Project"}, {"formula": "NaF", "space_group": "Fm-3m", "share_of_atoms": 0.294, "formation_energy_eV_per_atom": -2.951, "structure_is_from": "the Materials Project"}], "energy_above_that_mixture_meV_per_atom": -8}, "measured": ["Measured at an unlisted temperature: a = 12.180 Å, b = 18.470 Å, c = 5.500 Å and β = 91.00° (Bergerhoff and Goost, Acta Crystallographica B 26, 19, 1970; COD 2106810). The relaxed volume is 5.4% smaller. In the measured cell, the relaxed fractional coordinates put every atom within 0.09 Å of its measured place.", "Measured: density 3.42 g/cm³ (single crystal, X-ray diffraction).", "Measured: volume 18.19 Å³/atom (diffraction)."], "notes_on_the_results": {"notes": ["Its volume ends 5% smaller than in the measured structure from which it began, which is beyond the usual error.", "Through its 6 F, Na1 shares edges with 5 Na, and corners with 2 Na (Na–F–Na 116°) and 6 Sn. Through its 8 F, Na2 shares faces with 2 Sn, edges with 7 Na and 1 Sn, and corners with 2 Na. Through its 7 F, Na3 shares edges with 5 Na and 3 Sn, and corners with 2 Na and 3 Sn. Through its 4 F, Sn1 shares edges with 3 Na, and corners with 4 Na and 2 Sn (Sn–F–Sn 116°). Through its 4 F, Sn2 shares a face with 1 Na, edges with 2 Na, and corners with 4 Na and 1 Sn (Sn–F–Sn 116°).", "The relaxed crystal is itself among the listed phases, one from the Materials Project, and the Materials Project or the COD lists a sample in its space group.", "No moments survive from a start with parallel spins.", "The band gap is indirect, from a point near k = (0.65, 0, 0) to a point near k = (0.56, 0, 0.45). The least direct gap lies at a point near k = (0.43, 0, 0.31). Here k is in the reciprocal axes of the conventional cell."]}, "run_times": {"relaxation_and_ground_state": ["The learned potential PET-MAD, first guess at the structure, which DFT may not use (34 atoms): 19 s on 4 vCPUs (Intel Xeon).", "r²SCAN single point, 2 runs (34 atoms): 13 s (20 k-points, spin-polarised) and 17 s (72 k-points) on 16 vCPUs (AMD EPYC).", "r²SCAN single point (34 atoms, 12 k-points): 19 s on 4 vCPUs (AMD EPYC).", "r²SCAN relaxation (34 atoms, 20 k-points, 5 steps): 13 s on 16 vCPUs (AMD EPYC).", "r²SCAN single point with band energies, 3 runs (34 atoms, 20 k-points): from 12 s (bands at 20 k-points) to 23 s (bands at 53 k-points) on 16 vCPUs (AMD EPYC), summing to 49 s.", "r²SCAN+SOC single point with band energies (34 atoms, 12 k-points, bands at 15 k-points): 30 s on 16 vCPUs (AMD EPYC).", "Together these used 35 vCPU-minutes."]}}